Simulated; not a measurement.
{"formula": "PbYb2S4", "space_group": "Pnma", "property": "relaxed structure and formation energy", "method": {"name": "r²SCAN+rVV10", "program": "dft", "known_error": "On compounds with a large volume per atom in our tests, it missed measured formation enthalpies by 0.06 eV per atom and volumes by 1.7% on average. Its competing phases and elements may have used any of our builds. Put on one zero, their energies agreed within 0.13 meV per atom in nine of ten, but about one magnetic run in fifty ended in another state."}, "notes": ["A learned potential took the relaxation's first steps, and DFT finished it. No distortion of lower symmetry was looked for, except any that an order of spins or orbitals brings, so the crystal may be unstable against one.", "The hull is built from a list of measured and predicted phases of these elements, in the same method. Most of those were relaxed by a learned potential and then loosely by DFT, which in a few left the potential's cell as it was.", "Without spin–orbit coupling, which lowers free atoms of Tl, Pb, Bi and Po, the cohesive energy is too high.", "The states at the Fermi level are averaged over about 0.1 eV.", "A label such as Yb1 counts that element's sites, in the structure's order.", "The formation energy is relative to fcc Pb, fcc Yb and orthorhombic S₈.", "r²SCAN binds trivalent Yb too weakly, by about 0.6 eV for each Yb atom beyond its usual error, and divalent YbCl₂ by 0.4, in our tests against measurement. It also puts Yb's filled 4f levels too high, which narrows the gap of a compound of divalent Yb or closes it.", "r²SCAN+rVV10 can give a metal moments that are too large, or that the real one lacks, and can choose the wrong order."], "caution": "Some of these results are doubtful; see the notes after them.", "structure": {"cell": {"a": 11.668, "b": 4.196, "c": 13.86}, "sites": [["Pb", "4c", 0.2464, 0.25, 0.1426], ["Yb", "4c", 0.0459, 0.25, 0.8863], ["Yb", "4c", 0.155, 0.25, 0.3847], ["S", "4c", 0.0066, 0.25, 0.5316], ["S", "4c", 0.0306, 0.25, 0.2179], ["S", "4c", 0.2425, 0.25, 0.7906], ["S", "4c", 0.3518, 0.25, 0.5004]], "relaxed_in": "r²SCAN+rVV10", "before_relaxation": {"source": "a calculated one from the Materials Project", "space_group": "Pnma", "cell": {"a": 12.626, "b": 4.035, "c": 14.033}, "sites": [["Pb", "4c", 0.2205, 0.25, 0.1444], ["Yb", "4c", 0.0458, 0.25, 0.885], ["Yb", "4c", 0.1618, 0.25, 0.3851], ["S", "4c", 0.0133, 0.25, 0.5364], ["S", "4c", 0.0323, 0.25, 0.2249], ["S", "4c", 0.2349, 0.25, 0.7907], ["S", "4c", 0.3513, 0.25, 0.5027]]}}, "values": {"formation_energy_eV_per_atom": -1.619, "energy_above_hull_meV_per_atom": 93, "cohesive_energy_eV_per_atom": 4.46, "band_gap_eV": 0.0, "states_at_fermi_level_per_eV_per_atom": 1.27, "unenhanced_sommerfeld_coefficient_mJ_per_K2_per_mol_of_atoms": 2.98, "density_g_per_cm3": 6.67, "volume_Å3_per_atom": 24.23, "magnetic_order": "ferromagnetic", "kind_of_order_is_decided_in_this_method": false, "net_moment_μB_per_formula_unit": 0.81, "formation_energy_with_spin_orbit_eV_per_atom": -1.597, "band_gap_with_spin_orbit_eV": 0.0, "states_at_fermi_level_with_spin_orbit_per_eV_per_atom": 1.33, "dimensions_of_bonding": 3, "is_polar": false, "nearest_neighbours_Å": {"S–S": 2.28, "Yb–S": 2.65, "Pb–S": 2.73}, "neighbours": {"Pb": "5 S (1 at 2.73, 2 at 2.94 and 2 at 3.10 Å)", "Yb1": "6 S at 2.65 to 2.89 Å [YbS₆ octahedron, angles 82 to 102°]", "Yb2": "7 S at 2.67 to 3.05 Å", "S1": "2 S at 2.28 Å (134° apart) and 3 Yb (1 at 2.67 and 2 at 3.05 Å)", "S2": "3 Yb (2 at 2.70 and 1 at 2.73 Å) and 1 Pb at 2.73 Å", "S3": "3 Yb (1 at 2.65 and 2 at 2.74 Å) and 2 Pb at 2.94 Å", "S4": "4 Yb (1 at 2.76, 1 at 2.80 and 2 at 2.89 Å) and 2 Pb at 3.10 Å"}, "shortest_distances_of_other_pairs_Å": {"Pb–Yb": 3.52, "Yb–Yb": 3.93}, "lowest_mixture_of_other_formulas": [{"formula": "Yb3S4", "space_group": "I-43d", "share_of_atoms": 0.667, "formation_energy_eV_per_atom": -2.28, "structure_is_by_analogy": true}, {"formula": "PbS", "space_group": "Fm-3m", "share_of_atoms": 0.286, "formation_energy_eV_per_atom": -0.671, "structure_is_from": "the Materials Project"}, {"formula": "S", "share_of_atoms": 0.048}], "energy_above_that_mixture_meV_per_atom": 93}, "measured": ["Measured on Yb2PbS4 (phase not stated): density 6.902 g/cm³ (orthorhombic, X-ray density)."], "notes_on_the_results": {"notes": ["The values with spin–orbit coupling rest on a further run, with no atom moved and the spins started along c. All the others leave it out. In our tests on four compounds of Pb, formation energies lay 0.12 eV per atom below measured enthalpies on average without the coupling, and 0.03 below with it. The coupling's change in the states at the Fermi level is only rough, above all near a band's edge, since its tetrahedra aren't corrected for the bands' curvature. The states vary steeply with energy near the Fermi level, so their average can be far from the density at that level itself.", "Through its 5 S, Pb shares a face with 1 Yb, edges with 2 Pb and 3 Yb, and corners with 8 Yb. Through its 6 S, Yb1 shares edges with 3 Pb and 6 Yb, and corners with 4 Pb and 3 Yb (Yb–S–Yb 129 to 180°). Through its 7 S, Yb2 shares a face with 1 Pb, edges with 6 Yb, and corners with 4 Pb and 3 Yb.", "Another structure of this formula, one from the Materials Project in space group Pnma too but with its atoms arranged differently, lies 46 meV per atom below the crystal. That structure has a formation energy of −1.665 eV per atom and 23.6 Å³ per atom, and is listed with 28 atoms in its primitive cell. On its own mesh of k-points, that structure's gap is zero in r²SCAN+rVV10 (a full calculation may find another magnetic order, and a gap that differs by about 1 eV).", "The magnetic order is undecided, since the lowest states are too close to rank with confidence.", "With an open 4f shell on Yb, the crystal may really have a gap: in our tests r²SCAN left none in NaYbS₂, to which HSE06 gave 2.2 eV."]}, "run_times": {"relaxation_and_ground_state": ["The learned potential PET-MAD, first guess at the structure, which DFT may not use (28 atoms): 15 s on 4 vCPUs (AMD EPYC).", "r²SCAN+rVV10 single point, 66 runs: from 14 s (28 atoms, 60 k-points, light settings) to 91 s (28 atoms, 144 k-points, spin-polarised) on 16 vCPUs, summing to 55 min.", "r²SCAN+rVV10 relaxation, 4 runs (28 atoms, spin-polarised): from 97 s (81 k-points, 8 steps) to 3.7 min (144 k-points, 7 steps) on 16 vCPUs (AMD EPYC), summing to 9.9 min.", "r²SCAN+rVV10 single point with band energies (28 atoms, 144 k-points, bands at 85 k-points, spin-polarised): 2.0 min on 16 vCPUs (AMD EPYC).", "r²SCAN+rVV10 single point with density of states (28 atoms, 32 k-points, 256-point k-mesh for the density of states, spin-polarised): 46 s on 16 vCPUs (AMD EPYC).", "r²SCAN+rVV10+SOC single point with density of states (28 atoms, 32 k-points, 256-point k-mesh for the density of states): 3.0 min on 16 vCPUs (AMD EPYC).", "Together these used 19 vCPU-hours."]}}